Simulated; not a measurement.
{"formula": "C6H17NO2P2", "space_group": "P-1", "property": "band gap", "method": {"name": "HSE06, without phonons or spin–orbit coupling, but for the values that name the coupling", "program": "dft", "known_error": "In our tests on crystals of molecules or rare-gas atoms, HSE06's gap was 2 to 4.6 eV narrower than our G₀W₀'s and 3.8 narrower than one measured band gap, though 0.3 above one edge of absorption."}, "notes": ["Coordinates of k are in the reciprocal axes of the conventional cell."], "structure": {"cell": {"a": 5.252, "b": 8.87, "c": 10.205, "alpha": 76.9, "beta": 89.85, "gamma": 87.19}, "sites": [["C", "2i", 0.1942, 0.4554, 0.1373], ["C", "2i", 0.2082, 0.2512, 0.3977], ["C", "2i", 0.2072, 0.5813, 0.3722], ["C", "2i", 0.2245, 0.1892, 0.8601], ["C", "2i", 0.2299, 0.0738, 0.6169], ["C", "2i", 0.2292, 0.8644, 0.8717], ["H", "2i", 0.0014, 0.2722, 0.4025], ["H", "2i", -0.0007, 0.5829, 0.3695], ["H", "2i", 0.013, 0.5403, 0.853], ["H", "2i", 0.0175, 0.1879, 0.8526], ["H", "2i", 0.0222, 0.0835, 0.6276], ["H", "2i", 0.0219, 0.881, 0.8627], ["H", "2i", 0.244, 0.1587, 0.3426], ["H", "2i", 0.2549, 0.3602, 0.0911], ["H", "2i", 0.2539, 0.5638, 0.0735], ["H", "2i", 0.2742, 0.9691, 0.5776], ["H", "2i", 0.2725, 0.5627, 0.4765], ["H", "2i", 0.2717, 0.6921, 0.3148], ["H", "2i", 0.2802, 0.1622, 0.9661], ["H", "2i", 0.2885, 0.3029, 0.8093], ["H", "2i", 0.2837, 0.8409, 0.9778], ["H", "2i", 0.2937, 0.7685, 0.8269], ["H", "2i", 0.4882, 0.7908, 0.4729], ["P", "2i", 0.3382, 0.428, 0.3011], ["P", "2i", 0.3653, 0.0407, 0.7855], ["O", "2i", 0.3483, 0.963, 0.2137], ["O", "2i", 0.3753, 0.5834, 0.7002], ["N", "2i", 0.3187, 0.2158, 0.5328]], "relaxed_in": "r²SCAN+rVV10", "starting_structure": "a calculated one from the Materials Project"}, "values": {"band_gap_eV": 6.19, "gap_type": "direct", "valence_top_at": "Γ", "conduction_bottom_at": "Γ", "least_direct_gap_eV": 6.19, "band_gap_with_spin_orbit_eV": 6.19}, "ground_state": {"method": "r²SCAN+rVV10", "program": "dft", "energy_above_hull_meV_per_atom": 69, "band_gap_eV": 5.06, "magnetic_order": "none"}, "notes_on_the_results": {"notes": ["The valence bands are as high at the zone-boundary point k = (0.5, 0, −0.5), to within 0.01 eV.", "Spin–orbit coupling doesn't change the gap in r²SCAN on this structure, and so is taken not to change HSE06's."]}, "run_times": {"this_property": ["HSE06 single point with band energies (56 atoms, 12 k-points, bands at 4 k-points): 20 s on 16 vCPUs (Intel Xeon).", "r²SCAN single point, 2 runs (56 atoms): 7 s (24 k-points) and 15 s (96 k-points) on 16 vCPUs (AMD EPYC).", "r²SCAN single point with band energies, 2 runs (56 atoms, 24 k-points): 11 s (bands at 36 k-points) and 19 s (bands at 81 k-points) on 16 vCPUs (AMD EPYC).", "r²SCAN+SOC single point with band energies (56 atoms, 24 k-points, with a search for the band edges over many further k-points): 23 s on 16 vCPUs (AMD EPYC).", "Together these used 25 vCPU-minutes.", "Of these, the runs added for a study of the band edges with spin–orbit coupling (methods run: r²SCAN, r²SCAN+SOC) used 20 vCPU-minutes.", "A calculation may also rest on runs that weren't added for it."]}}